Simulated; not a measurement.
{"formula": "BiSc3S6", "space_group": "P2_1/m", "property": "refractive index and optical absorption", "method": {"name": "r²SCAN by independent particles, moved to HSE06's gap, without excitons, local fields, phonons or spin–orbit coupling", "program": "dft", "known_error": "In our tests on 54 crystals with direct gaps over 1.2 eV, it missed the refractive index measured below the gap by 3% on average, while Abbe numbers were about a quarter too high, and absorption near the edge was often only half the measured."}, "notes": ["If p, d or f levels of Bi form a band edge, spin–orbit coupling mixes them, which can brighten a weak or forbidden transition, though not one that parity forbids, and can shrink the spread between polarisations.", "The onsets share the error of HSE06's gap. In our tests on 56 compounds of Tl, Pb or Bi, HSE06 without spin–orbit coupling missed the measured gap by 0.5 eV on average, and was usually too wide.", "Coordinates of k are in the reciprocal axes of the conventional cell.", "The remaining notes are on the crystal's structure and ground state.", "Without spin–orbit coupling, the gap in r²SCAN of a compound of Pb, Bi or Po can be far wider than the real one, as it is in PbTe and Bi₂Te₃.", "With spin–orbit coupling a gap in r²SCAN is usually too narrow, so it needn't be nearer the real one than the gap without."], "caution": "Some of these results are doubtful; see the notes after them.", "structure": {"cell": {"a": 10.748, "b": 3.813, "c": 10.882, "beta": 109.63}, "sites": [["Bi", "2e", 0.0355, 0.25, 0.1917], ["Sc", "2e", 0.1607, 0.25, 0.5858], ["Sc", "2e", 0.4416, 0.25, 0.337], ["Sc", "2e", 0.6693, 0.25, 0.9953], ["S", "2e", 0.1223, 0.25, 0.97], ["S", "2e", 0.3911, 0.25, 0.5576], ["S", "2e", 0.4801, 0.25, 0.1144], ["S", "2e", 0.7215, 0.25, 0.7715], ["S", "2e", 0.7976, 0.25, 0.247], ["S", "2e", 0.9197, 0.25, 0.5837]], "relaxed_in": "r²SCAN", "starting_structure": "a calculated one from the Alexandria database"}, "values": {"refractive_index_at_long_wavelengths": 2.93, "electronic_permittivity": 8.6, "refractive_index_at_589_nm": 3.25, "refractive_index_at_589_nm_by_polarisation": {"at 40° from a": 3.19, "along b": 3.27, "at 21° from c": 3.29}, "birefringence_at_long_wavelengths": 0.063, "birefringence_at_589_nm": 0.098, "abbe_number": null, "onset_of_direct_absorption_at_1_per_μm_eV": 2.84, "onset_above_band_gap_eV": 0.41, "onset_of_direct_absorption_at_10_per_μm_eV": 3.19, "direct_absorption_at_589_nm_per_μm": 0, "efficiency_of_an_ideal_solar_cell_0.5_μm_thick_by_direct_absorption_percent": 7.2}, "ground_state": {"method": "r²SCAN", "program": "dft", "energy_above_hull_meV_per_atom": 47, "magnetic_order": "none"}, "notes_on_the_results": {"notes": ["Every transition is moved up by 0.59 eV, which makes the least direct gap 2.45 eV, as in HSE06. The band gap in HSE06 is 2.43 eV, and without phonons nothing is absorbed between the two.", "The transition across r²SCAN's least direct gap, at a point near k = (0.27, 0, −0.07), is weak: its Kane energy 2|p|²/m is 0.06 eV, as a mean over polarisations. The first transition at that point whose mean Kane energy is 1 eV or more lies 0.78 eV higher.", "Direct absorption that is under 1 per μm, but can still matter in a thick piece, begins at the least direct gap of 2.45 eV.", "Some polarisation reaches 1 per μm at 2.72 eV, and at 2.92 eV all of them do, a spread of 0.20 eV. The first polarisation lies nearly perpendicular to the bc plane and the last at 19° from c, 68° apart.", "Up to 9 eV, the mean ε₂, smoothed, has a peak of 17 at 4.2 eV.", "The mean index rises by 0.3154 from 656 to 486 nm, for an Abbe number of 7.1, which doesn't count, since the crystal absorbs at or near those wavelengths.", "Sunlight (AM1.5G) offers 7.2 mA/cm² above the band gap of 2.43 eV, of which a film 500 nm thick on a mirror, with no reflection at its front, absorbs 3.7. With only the radiative loss of a perfect absorber with that gap, a film's efficiency would be 7.2%.", "Spin–orbit coupling, which is left out, narrows the least direct gap by 0.37 eV, and may move the onsets by as much. The absorption at 589 nm could then be much stronger. A solar cell's efficiency could be far from this one."]}, "run_times": {"this_property": ["HSE06 single point with band energies (20 atoms, 30 k-points, bands at 4 k-points): 38 s on 16 vCPUs (AMD EPYC).", "r²SCAN single point with independent-particle optics, 2 runs (20 atoms, 48 k-points): 28 s (1 k-point for the optics, 63 empty bands) and 11 min (110 empty bands) on 4 vCPUs (AMD EPYC).", "Together these used 54 vCPU-minutes."]}}